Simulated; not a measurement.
{"material": "A stack of MoS₂, WS₂ and MoS₂, from the bottom, stacked as AbA BaB AbA", "series": ["A stack of MoS₂, WS₂ and MoS₂, from the bottom: the stacking changes"], "method": "Plane-wave PAW DFT in VASP, with static nuclei and a dipole correction, for a free-standing stack. It's relaxed in r²SCAN+rVV10 at 380 eV and 12×12 k-points, and again in each of rev-vdW-DF2, optB86b-vdW and LDA, on that method's own lattice. The layers are strained to one lattice, at which their tensions cancel, so there is no moiré. HSE06-D3(BJ) gives single points on the r²SCAN+rVV10 structures, at 350 eV and 9×9 k-points. Levels are generalised Kohn–Sham ones, on the mesh and the lines of symmetry, or for HSE06 on its mesh and at the main method's edges and valleys. Spin–orbit coupling is left out unless it's named, and starts with spin were tried in r²SCAN+rVV10. Each layer's type of structure is assumed, and it may never have been made in that form. The stacking is chosen, and keeps its threefold symmetry. It needn't be the lowest. The FFT grids are set by hand, so that compared runs share them, and VASP warns wherever one is under its accurate size.", "definitions": "A stacking's letters are its planes' sites from the bottom, with capitals for the anions and a space between layers. Two layers are parallel if the sites run the same way from the first plane of each to its second. The binding energy is against the layers alone on the same lattice, per area of one interface, and a spacing is between the facing planes of atoms. The potential's step is the electrostatic potential in the vacuum above less that below, and so is positive where the dipole points up. An electron's vacuum level is that much higher below than above. The polarisation is the dipole per area, which is ε₀ times the step. The moved electrons are those that cross the middle of a gap as the layers are put together.", "known_errors": ["Against measurements, r²SCAN+rVV10's mean absolute error, as a share of their mean, is 16% for the steps of BN's and four dichalcogenides' parallel stacks of 2 to 6 layers (chiefly Wang et al., arXiv:2108.07659, and Cao et al., arXiv:2407.20303; 14 values, mostly too low; 18% in changes between like cases, with 13 of 16 the right way; mark met); 0.3% for hexagonal layers' lattice constants, against their bulk crystals' (11 values, mostly too high; 2.2% in changes between like cases, with 53 of 53 the right way; mark met); 1.6% for the distances between layers' middles, against their bulk crystals' (13 values, mostly too high; 3.4% in changes between like cases, with 67 of 67 the right way; mark met). The marks are our own, and were set beforehand.", "r²SCAN+rVV10's steps are 10% off measured ones in bilayers and 20% in thicker stacks, for BN and dichalcogenides. It puts MoS₂'s above those of WS₂, MoSe₂ and WSe₂, where the one study of all four puts it lowest.", "The LDA has no long-range dispersion. Its binding energies in an early sample of bilayers differ from r²SCAN+rVV10's by 34% (144 cases, mostly below, and 50% at worst).", "Band edges and gaps weren't checked against measurements. These methods' gaps, HSE06's included, are usually under a free layer's quasiparticle gap."], "layers": [{"layer": "MoS₂", "structure": "trigonal prismatic (H)", "r²SCAN+rVV10": {"own_lattice_constant_A": 3.171, "strain_percent": 0.02, "size_of_its_own_step_V": 0.0}}, {"layer": "WS₂", "structure": "trigonal prismatic (H)", "r²SCAN+rVV10": {"own_lattice_constant_A": 3.173, "strain_percent": -0.04, "size_of_its_own_step_V": 0.0}}], "each_layer_against_the_one_below": ["antiparallel", "antiparallel"], "lattice_constant_A": {"r²SCAN+rVV10": 3.172, "rev-vdW-DF2": 3.166, "optB86b-vdW": 3.164, "LDA": 3.124}, "binding_energy_meV_per_A2": {"r²SCAN+rVV10": 22.22, "LDA": 12.77}, "spacings_from_the_bottom_A": {"r²SCAN+rVV10": [3.124, 3.124], "rev-vdW-DF2": [3.053, 3.053], "optB86b-vdW": [3.065, 3.065], "LDA": [2.938, 2.938]}, "potential's_step_mV": {"r²SCAN+rVV10": 0.0, "rev-vdW-DF2": 0.0, "optB86b-vdW": 0.0, "LDA": 0.0, "HSE06-D3(BJ)": 0.0}, "methods_agree_on_its_sign": "too small to tell", "polarisation_pC_per_m": {"r²SCAN+rVV10": 0.0, "rev-vdW-DF2": 0.0, "optB86b-vdW": 0.0, "LDA": 0.0, "HSE06-D3(BJ)": 0.0}, "electrons_moved_up_across_each_gap_1e12_per_cm2": {"r²SCAN+rVV10": [-1.0, 1.0]}, "gap_eV": {"r²SCAN+rVV10": 1.109, "rev-vdW-DF2": 1.078, "rev-vdW-DF2 with spin–orbit coupling": 1.037, "optB86b-vdW": 1.105, "LDA": 0.975, "HSE06": 1.488}, "valence_and_conduction_edges_against_the_vacuum_above_eV": {"r²SCAN+rVV10": [-5.496, -4.387], "rev-vdW-DF2": [-5.527, -4.449], "rev-vdW-DF2 with spin–orbit coupling": [-5.52, -4.484], "optB86b-vdW": [-5.495, -4.39], "LDA": [-5.452, -4.477], "HSE06": [-5.709, -4.221]}, "their_places": {"r²SCAN+rVV10": ["Γ, with 18%, 65% and 18% on the layers from the bottom", "K, with 50%, 0% and 50% on the layers from the bottom"], "rev-vdW-DF2 with spin–orbit coupling": ["Γ, with 18%, 64% and 18% on the layers from the bottom", "0.53 of the way from Γ to K, with 29%, 42% and 29% on the layers from the bottom"], "HSE06": ["Γ, with 17%, 66% and 17% on the layers from the bottom", "K, with 50%, 0% and 50% on the layers from the bottom"]}, "r²SCAN+rVV10_structure": {"cell_A": [[2.747, -1.586, 0.0], [2.747, 1.586, 0.0], [0.0, 0.0, 30.0]], "fractional_positions": {"S": "0.0000 0.0000 0.2398; 0.0000 0.0000 0.3437; 0.3333 0.3333 0.4478; 0.3333 0.3333 0.5522; 0.0000 0.0000 0.6563; 0.0000 0.0000 0.7602", "Mo": "0.3333 0.3333 0.2917; 0.3333 0.3333 0.7083", "W": "0.0000 0.0000 0.5000"}}, "run_times": ["r²SCAN+rVV10 relaxation in VASP, 8 runs (3 atoms): 49 to 117 s each on 8 vCPUs (AMD EPYC, Intel Xeon).", "r²SCAN+rVV10 relaxation in VASP, 5 runs (3 to 9 atoms): 91 to 211 s each on 16 vCPUs (AMD EPYC).", "r²SCAN+rVV10 single point and bands in VASP (9 atoms): 243 s on 16 vCPUs (Intel Xeon).", "rev-vdW-DF2 relaxation in VASP, 11 runs (3 to 9 atoms): 27 to 131 s each on 8 vCPUs (AMD EPYC, Intel Xeon).", "rev-vdW-DF2 single point and bands in VASP (9 atoms): 134 s on 16 vCPUs (AMD EPYC).", "rev-vdW-DF2 single point and bands with spin–orbit coupling in VASP (9 atoms): 325 s on 32 vCPUs (Intel Xeon).", "optB86b-vdW relaxation in VASP, 11 runs (3 to 9 atoms): 33 to 234 s each on 8 vCPUs (AMD EPYC, Intel Xeon).", "optB86b-vdW single point and bands in VASP (9 atoms): 143 s on 16 vCPUs (AMD EPYC).", "LDA relaxation in VASP, 11 runs (3 to 9 atoms): 14 to 297 s each on 8 vCPUs (AMD EPYC, Intel Xeon).", "LDA single point and bands in VASP (9 atoms): 58 s on 16 vCPUs (Intel Xeon).", "r²SCAN+rVV10 single points with spin in VASP (9 atoms): 546 s on 16 vCPUs (AMD EPYC).", "r²SCAN+rVV10 single points of the layers, together and alone, in VASP (9 atoms): 236 s on 16 vCPUs (Intel Xeon).", "HSE06-D3(BJ) single point in VASP (9 atoms): 2,082 s on 32 vCPUs (AMD EPYC)."]}